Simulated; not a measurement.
{"formula": "PbGa2NpBr8", "space_group": "P2/m", "property": "relaxed structure and formation energy", "method": {"name": "r²SCAN+rVV10", "program": "dft", "known_error": "On compounds of Pa to Cm in our tests, with or without rVV10, it missed over 50 measured formation enthalpies by 0.07 to 0.08 eV per atom and 147 volumes by 2.2% on average."}, "notes": ["A learned potential took the relaxation's first steps, and DFT finished it. No distortion of lower symmetry was looked for, except any that an order of spins or orbitals brings, so the crystal may be unstable against one.", "The values with spin–orbit coupling rest on a further run, with no atom moved and the spins started along c. All the others leave it out. With Pa to Cm we haven't tested the coupling's effect on the formation energy against measurement, and it can differ much between functionals and between programs.", "The hull is built from a list of measured and predicted phases of these elements, in the same method. Most of those were relaxed by a learned potential and then loosely by DFT, which in a few left the potential's cell as it was.", "In our tests the cohesive energies of Th to Cm missed by up to 1 eV per atom.", "Without spin–orbit coupling, which lowers free atoms of Tl, Pb, Bi and Po, the cohesive energy is too high.", "A label such as Br1 counts that element's sites, in the structure's order.", "Our list of phases has no other structure of this formula, so none was compared.", "A partly filled 5f shell has several states in r²SCAN, and a calculation can end in one that is up to 0.1 eV per atom above the lowest, with another gap and another ranking of the magnetic orders.", "The moments on neptunium are the spins alone, without the orbital moment, which opposes the spin and is usually as large or larger. The real moments on neptunium, and their order, may be quite different, or they may vanish.", "Neptunium has no stable isotope, so this crystal is radioactive.", "Its gap is called direct or indirect in the zone of the magnetic cell, which is twice as large as the crystal's primitive cell and folds its bands. r²SCAN puts the filled 5f levels of neptunium too high and the empty ones too low, so the real gap may be much wider than r²SCAN's, as it was by 1.5 to 2 eV in our tests of three dioxides.", "r²SCAN+rVV10 can choose the wrong magnetic order, or give one to a crystal that really has none."], "values": {"formation_energy_eV_per_atom": -1.076, "energy_above_hull_meV_per_atom": 154, "cohesive_energy_eV_per_atom": 3.24, "band_gap_eV": 0.73, "gap_is_direct": true, "least_direct_gap_eV": 0.73, "density_g_per_cm3": 4.87, "volume_Å3_per_atom": 34.76, "magnetic_order": "antiferromagnetic", "kind_of_order_is_decided_in_this_method": true, "net_moment_μB_per_formula_unit": 0.0, "formation_energy_with_spin_orbit_eV_per_atom": -1.048, "band_gap_with_spin_orbit_eV": 0.71, "dimensions_of_bonding": 3, "is_polar": false, "nearest_neighbours_Å": {"Np–Br": 2.71, "Ga–Br": 2.85, "Pb–Br": 2.99}, "neighbours": {"Pb": "6 Br (2 at 2.99 and 4 at 3.04 Å) [PbBr₆ octahedron, angles 80 to 100°]", "Ga": "6 Br (2 at 2.85, 2 at 3.13 and 2 at 3.19 Å) [GaBr₆ octahedron, uneven bonds, angles 85 to 95°]", "Np": "6 Br (2 at 2.71 and 4 at 2.81 Å) [NpBr₆ octahedron]", "Br1": "2 Ga at 2.85 Å and 1 Pb at 2.99 Å", "Br2": "1 Np at 2.71 Å and 2 Ga at 3.19 Å", "Br3": "1 Np at 2.81 Å, 1 Pb at 3.04 Å and 1 Ga at 3.13 Å"}, "lowest_mixture_of_other_formulas": [{"formula": "PbGa2Br6", "space_group": "R3", "share_of_atoms": 0.562, "formation_energy_eV_per_atom": -0.914, "structure_is_by_analogy": true}, {"formula": "NpBr3", "space_group": "P6_3/m", "share_of_atoms": 0.333, "formation_energy_eV_per_atom": -1.952, "structure_is_from": "the Materials Project"}, {"formula": "PbBr2", "space_group": "Pnma", "share_of_atoms": 0.062, "formation_energy_eV_per_atom": -1.055, "structure_is_from": "the Materials Project"}, {"formula": "Ga", "share_of_atoms": 0.042}], "energy_above_that_mixture_meV_per_atom": 154}, "structure": {"cell": {"a": 6.755, "b": 8.686, "c": 7.111, "beta": 91.53}, "sites": [["Pb", "1a", 0, 0, 0], ["Ga", "2l", 0.5, 0.2395, 0.5], ["Np", "1b", 0, 0.5, 0], ["Br", "2m", 0.2543, 0, 0.351], ["Br", "2n", 0.2158, 0.5, 0.3272], ["Br", "4o", 0.2458, 0.2683, 0.8604]], "relaxed_in": "r²SCAN+rVV10", "before_relaxation": {"source": "a calculated one from the Alexandria database", "space_group": "P2/m", "cell": {"a": 6.974, "b": 8.88, "c": 7.332, "beta": 92.27}, "sites": [["Pb", "1a", 0, 0, 0], ["Ga", "2l", 0.5, 0.2374, 0.5], ["Np", "1b", 0, 0.5, 0], ["Br", "2m", 0.2693, 0, 0.3342], ["Br", "2n", 0.2341, 0.5, 0.3079], ["Br", "4o", 0.224, 0.2698, 0.8497]]}}, "notes_on_the_results": {"notes": ["Through its 6 Br, Pb shares edges with 2 Np, and corners with 8 Ga. Through its 6 Br, Ga shares edges with 2 Ga, and corners with 4 Pb and 4 Np. Through its 6 Br, Np shares edges with 2 Pb, and corners with 8 Ga.", "The formation energy is relative to fcc Pb, α-Ga, α-Np and solid Br₂.", "Spin–orbit coupling changes the gap by at most a third, and on average narrows the direct gaps by under a third of the least one, so the bands are taken not to be inverted by it."]}, "run_times": {"relaxation_and_ground_state": ["The learned potential PET-OMat, first guess at the structure, which DFT may not use (12 atoms): 8 s on 4 vCPUs (AMD EPYC).", "r²SCAN+rVV10 single point (12 atoms, 24 k-points, spin-polarised): 2.1 min on 4 vCPUs (Intel Xeon).", "r²SCAN+rVV10 single point, 14 runs (spin-polarised): from 23 s (24 atoms, 24 k-points, light settings) to 2.9 min (12 atoms, 128 k-points) on 16 vCPUs, summing to 16 min.", "r²SCAN+rVV10 relaxation, 3 runs (spin-polarised): from 7.6 min (12 atoms, 96 k-points, 8 steps) to 12 min (24 atoms, 48 k-points, 8 steps) on 16 vCPUs (Intel Xeon), summing to 31 min.", "r²SCAN+rVV10 single point with band energies, 3 runs (24 atoms, spin-polarised): from 1.8 min (3×3×3 k-mesh, bands at 9 k-points) to 3.8 min (48 k-points, bands at 15 k-points) on 16 vCPUs (Intel Xeon), summing to 8.0 min.", "r²SCAN+rVV10+SOC single point with band energies, 2 runs (24 atoms, 3×3×3 k-mesh): 36 min (bands at 9 k-points) and 2.0 h (with a search for the band edges over many further k-points) on 16 vCPUs (Intel Xeon).", "Together these used 57 vCPU-hours."]}}